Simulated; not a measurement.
{"formula": "RbCo2As2", "space_group": "I4/mmm", "property": "orbital make-up of the electronic states", "method": {"name": "r²SCAN, with Löwdin's projections of the states", "program": "our DFT code", "known_error": "In our tests on 61 crystals, our DFT code and VASP agreed within 0.05 eV on a centre and 1 point on a share nine times in ten, but another choice of orbitals often changes a share by 10 to 60% of itself, and typically moves a centre by 0.1 eV, or by 0.3 for an early metal's d and 0.7 for a metal's p."}, "notes": ["Our DFT code projects the states on free atoms' orbitals, made orthogonal by Löwdin's method, and our own script averages over energy, so counts and shares are approximate.", "A shell's centre is the mean energy of the middle 80% of its filled states, over all its element's atoms, and its marks are the means around their 10% and 90% points. Its count includes its share of the bonds, so a formally empty shell has one too.", "Energies are from the Fermi level, and states are counted down to −12 eV, or −17 for Rb 4p, As 4s and As 4p. A shell may have gaps between its marks, so its centre is a mean and needn't be a level. Weight in a distant band can pull a mark far out, and the centre too.", "Densities of states are of both spins, and are converged to about 5%, except beside narrow peaks and in dips. Those at the Fermi level are averaged over about 0.1 eV, so beside a steep edge they take in its tail.", "The empty d shell of Rb isn't projected on, though those of Ca, Sr and Ba are. So the other atoms' figures take in part of that weight, and can read up to about a fifth higher than they would beside one of those three.", "The rest of the states lies in shells that aren't named, such as most elements' outer s, or in no orbital, as between the atoms. Most metals' empty p shells aren't projected on, so their neighbours' counts and shares take in part of that weight.", "These states are calculated without spin–orbit coupling, which would split Rb 4p."], "values": {"filled_shells": {"Rb 4p": {"electrons_per_atom": 6.0, "centre_eV": -12.6, "lower_mark_eV": -13.1, "upper_mark_eV": -12.0}, "Co 3d": {"electrons_per_atom": 8.0, "centre_eV": -2.22, "lower_mark_eV": -4.2, "upper_mark_eV": -1.1}, "As 4s": {"electrons_per_atom": 1.7, "centre_eV": -11.79, "lower_mark_eV": -13.0, "upper_mark_eV": -7.9}, "As 4p": {"electrons_per_atom": 3.8, "centre_eV": -3.94, "lower_mark_eV": -5.4, "upper_mark_eV": -1.8}}, "states_at_the_fermi_level_per_eV_per_atom": 0.36, "mean_states_per_eV_per_atom_in_ranges_from_the_fermi_level": {"−1.5 to 0 eV": 0.78, "−0.3 to 0 eV": 0.27, "0 to 0.3 eV": 0.76, "0 to 1.5 eV": 0.74}, "shares_at_the_fermi_level_percent": {"Co 3d": 58, "As 4p": 34, "As 4s": 1, "the rest": 8}, "states_at_the_fermi_level_per_eV_per_atom_of_its_element": {"Co 3d": 0.51, "As 4s": 0.006, "As 4p": 0.3}}, "structure": {"cell": {"a": 3.757, "c": 14.318}, "sites": [["Rb", "2a", 0, 0, 0], ["Co", "4d", 0, 0.5, 0.25], ["As", "4e", 0, 0, 0.3412]], "relaxed_in": "r²SCAN", "starting_structure": "a calculated one from the Materials Project"}, "ground_state": {"method": "r²SCAN", "program": "our DFT code", "energy_above_hull_meV_per_atom": 0, "magnetic_order": "none"}, "notes_on_the_results": {"notes": ["Within 1.5 eV of the Fermi level the density of states, per eV and atom and averaged over about 0.1 eV, is highest (2.62) at the lower end of that range. Within 1.5 eV of the Fermi level it is lowest (0.21) at −0.35 eV."]}, "run_times": {"this_property": ["Our DFT code, r²SCAN single point with density of states (5 atoms, 10×10×10 k-mesh, 18×18×18 k-mesh for the density of states): 20 s on 16 vCPUs (Intel Xeon)."]}}